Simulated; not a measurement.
{"formula": "Al4CO4", "space_group": "Cmc2_1", "property": "point defect", "of": {"defect": "C vacancy"}, "method": {"name": "HSE06 supercell at one k-point, with the atoms held where r²SCAN left them after a search in PBEsol, and corrected for its size", "program": "VASP 6.6.1, with our DFT code for the band gap and the permittivities, and pydefect 0.10.1 for the correction", "known_error": "Seven anion vacancies' levels were 0.5 eV from measured ones on average."}, "notes": ["Charges from +4 to −4 were calculated, in a supercell of 72 atoms whose images lie 10.3 Å apart. There, at one mean-value k-point, away from Γ, VASP relaxed 24 defect structures with PBEsol, and then, with r²SCAN, the best at each charge that the defect held. A relaxation stops, often at its first step in the second functional, once it is predicted to gain under 4 meV more in the first or 8 meV in the second, and that gain is counted. One that runs out of steps may have up to 50 meV left. The size correction (after Kumagai and Oba) uses a static permittivity of 5.7 to 6.3 by axis.", "The remaining notes are on the crystal's structure and ground state.", "The gap in r²SCAN is typically 20 to 30% too narrow, by our tests."], "caution": "Some of these results are doubtful; see the notes after them.", "values": {"host_band_gap_eV": 5.18, "stable_charges": [2, 1, 0, -1, -2], "further_charges_may_be_stable": true, "transition_levels": [{"charges": "+2/+1", "above_valence_band_eV": 2.37, "below_conduction_band_eV": 2.81}, {"charges": "+1/0", "above_valence_band_eV": 3.08, "below_conduction_band_eV": 2.11}, {"charges": "0/-1", "above_valence_band_eV": 4.48, "below_conduction_band_eV": 0.7}, {"charges": "-1/-2", "above_valence_band_eV": 5.18, "below_conduction_band_eV": 0.01}]}, "structure": {"cell": {"a": 5.738, "b": 8.539, "c": 9.095}, "sites": [["Al", "4a", 0, 0.0619, 0], ["Al", "4a", 0, 0.3986, 0.0804], ["Al", "8b", 0.2288, 0.3359, 0.7904], ["C", "4a", 0, 0.1952, 0.1747], ["O", "4a", 0, 0.1952, 0.8448], ["O", "4a", 0, 0.4418, 0.7008], ["O", "8b", 0.2449, 0.0652, 0.4661]], "relaxed_in": "r²SCAN", "starting_structure": "a measured one from the Crystallography Open Database"}, "ground_state": {"method": "r²SCAN", "program": "our DFT code", "energy_above_hull_meV_per_atom": 0, "magnetic_order": "none"}, "notes_on_the_results": {"notes": ["VASP then ran HSE06 on five of the defect's structures and on the perfect cell, with the atoms held. Those are the states that were stable in r²SCAN or might become so, and the hybrid hasn't tested any other charge. The valence-band top is the perfect cell's highest level, moved by r²SCAN's step from its k-point to the true top, and the gap of 5.2 eV is HSE06's by our DFT code.", "As the Fermi level rises through the gap, the defect's charge goes from +2 to +1, then 0, then −1, then −2. (+2/+1) lies 2.37 eV above the valence-band top and 2.81 eV below the conduction-band bottom. (+1/0) lies 3.08 eV above the valence-band top and 2.11 eV below the conduction-band bottom. (0/−1) lies 4.48 eV above the valence-band top and 0.70 eV below the conduction-band bottom. (−1/−2) lies 5.18 eV above the valence-band top and 0.01 eV below the conduction-band bottom.", "Counting from the valence-band top, the study from r²SCAN's energies, in the same gap, has (+2/+1) at 2.32 eV; (+1/0) at 3.21 eV; (0/−1) at 4.38 eV.", "At a charge of +2, its 4 nearest Al (at first 1.90 to 1.96 Å away) move by up to 0.4 Å outwards. At a charge of +1, with one unpaired electron and 61% of the atoms' spin on three Al and one O, its 4 nearest Al (at first 1.90 to 1.96 Å away) move by up to 0.2 Å outwards. At a charge of 0, its 4 nearest Al (at first 1.90 to 1.96 Å away) move by under 0.05 Å on average. At a charge of −1, with one unpaired electron and 44% of the atoms' spin on two Al, its 4 nearest Al (at first 1.90 to 1.96 Å away) move about 0.1 Å inwards. At a charge of −2, its 4 nearest Al (at first 1.90 to 1.96 Å away) move by up to 0.3 Å inwards.", "That near the conduction-band bottom, and at so high a charge, (−1/−2) may not lie in the gap at all, given the error of the correction for the cell's size.", "The study in r²SCAN has these doubts, which the hybrid hasn't tested. With the Fermi level at the valence-band top, O on C's site and a distant vacancy of O together cost 4.5 eV less, so there this vacancy may turn into such a pair.", "HSE06 often makes so wide a gap too narrow, by a few tenths of an eV or, in the widest, by over 2 eV, so levels may lie further from one edge or both than is given, and one just inside the true gap may be missed."]}, "run_times": {"this_property": ["Our DFT code, r²SCAN single point (18 atoms, 48 k-points): 21 s on 4 vCPUs (Intel Xeon).", "Our DFT code, HSE06 single point with band energies (18 atoms, 32 k-points, bands at 2 k-points): 55 s on 16 vCPUs (Intel Xeon).", "Our DFT code, r²SCAN single point with band energies (18 atoms, 108 k-points, bands at 4 k-points): 9 s on 4 vCPUs (AMD EPYC).", "Our DFT code, r²SCAN DFPT Γ-point phonons, permittivity and Born charges with their ground state (18 atoms, 48 k-points, further k-points of its own for the field's response): 18 s on 16 vCPUs (AMD EPYC).", "pydefect, finite-size charge corrections, 31 runs: 2 to 4 s each on 4 vCPUs, summing to 74 s.", "Its runs, timed or not, include those on the perfect crystal, and the semilocal search for the defect's structures."]}}